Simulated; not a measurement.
{"formula": "InSb2Se4Br", "space_group": "C2/m", "property": "effective masses", "method": {"name": "r²SCAN+rVV10 without spin–orbit coupling or phonons, as the bare bands' conductivity masses, averaged over each edge's carriers at 300 K", "program": "The DFT code and BoltzTraP2 26.3.1", "known_error": "In our tests against HSE06 with spin–orbit coupling, r²SCAN's mean masses were 8% off for the electrons of 12 semiconductors and 13% off for the holes of nine, which were mostly too light."}, "notes": ["A carrier's mass is the harmonic mean over directions.", "The distance to the next band is the least at one k-point, among the states within 0.1 eV of the edge.", "Spin–orbit coupling on its heavy atoms can change the masses markedly.", "Coordinates of k are in the reciprocal axes of the conventional cell.", "The remaining notes are on the crystal's structure and ground state.", "The gap in r²SCAN+rVV10 is typically 20 to 30% too narrow, by our tests."], "values": {"electron_mass_mₑ": 0.31, "electron_masses_by_direction_mₑ": {"along b": 0.17, "at 17° from a": 0.42, "at 17° from the normal to the ab plane": 0.74}, "electron_mass_within_layers_mₑ": 0.26, "electron_density_of_states_mass_mₑ": 0.54, "effective_density_of_conduction_states_at_300_K_per_cm3": 9.8e+18, "conduction_bottom_at": "near k = (0.67, 0, −0.5)", "distance_to_the_next_conduction_band_eV": 0.16, "hole_mass_mₑ": 0.79, "hole_masses_by_direction_mₑ": {"along b": 0.55, "at 14° from the normal to the bc plane": 0.68, "at 14° from c": 2.0}, "hole_mass_within_layers_mₑ": 0.63, "hole_density_of_states_mass_mₑ": 1.2, "effective_density_of_valence_states_at_300_K_per_cm3": 3.4e+19, "valence_top_at": "near k = (0.52, 0, 0.04)", "distance_to_the_next_valence_band_eV": 0.08}, "structure": {"cell": {"a": 20.929, "b": 4.005, "c": 12.056, "beta": 118.65}, "sites": [["In", "4i", 0.1636, 0, 0.4394], ["Sb", "4i", 0.2038, 0, 0.0933], ["Sb", "4i", 0.4523, 0, 0.2222], ["Se", "4i", 0.0381, 0, 0.2162], ["Se", "4i", 0.1798, 0, 0.8594], ["Se", "4i", 0.2877, 0, 0.6556], ["Se", "4i", 0.4015, 0, 0.9768], ["Br", "4i", 0.395, 0, 0.4669]], "relaxed_in": "r²SCAN+rVV10", "starting_structure": "a measured one from the Crystallography Open Database"}, "ground_state": {"method": "r²SCAN+rVV10", "program": "dft", "energy_above_hull_meV_per_atom": 0, "magnetic_order": "none"}, "run_times": {"this_property": ["r²SCAN+rVV10 single point with band energies, 6 runs (16 atoms, 24 k-points): from 16 s (bands at 36 k-points) to 34 s (bands at 320 k-points) on 16 vCPUs (AMD EPYC), summing to 2.8 min.", "r²SCAN+rVV10 single point with band energies (16 atoms, 24 k-points, bands at 2 k-points): 15 s on 4 vCPUs (AMD EPYC).", "BoltzTraP2, band interpolation and Boltzmann transport (16 atoms, 6 bands, 751 irreducible k-points): 24 s on 4 vCPUs (AMD EPYC).", "Together these used 47 vCPU-minutes."]}}